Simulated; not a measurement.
{"material": "amorphous Al₀.₈Si₀.₂O₁.₃₇N₀.₁₅ on GaN", "family": "amorphous insulators on GaN and silicon carbide", "design": {"channel": "GaN", "host": "Al", "guest": "Si", "share": 0.2, "nitrogen": 0.1}, "what": "one cell of amorphous Al₀.₈Si₀.₂O₁.₃₇N₀.₁₅", "formula": "Al40N8O68Si10", "method": "Quenched from the melt with the learned potential PET-MAD, which also gave the vibrations, and relaxed with its cell in r²SCAN (our DFT code). The gap with vibrations is from one snapshot, so its difference from the gap at rest is noisy. A gap is at Γ. It passes over one filled level for every 20 anions, and up to as many empty ones that are spread over fewer than ten atoms. Our DFT code is version 0.2.0, and VASP is version 6.6.1, in our patched build r10. PET-MAD gives forces in two ways, as the gradient of its energy and by a quicker direct prediction, which needn't agree with it. This cell was quenched with the gradient, and the glasses in the method's own check against measurements with the direct forces. The optical permittivity is from r²SCAN in VASP.", "check_against_measurements": {"summary": "Barriers for holes were compared with 18 photoemission values from three groups, mostly of simple oxides on GaN. A change of insulator within one group's values was 0.63 eV off, against 1.03 eV for predicting no change, but among the metal oxides alone it was hardly better than predicting no change. Barriers for electrons failed the same check (1.6 eV off, no better than no change), and oxynitrides, the interface's own dipole and the other properties are unchecked.", "properties": {"barrier for holes": {"bar": "missed, with an error in a change of 0.63 eV, where 0.5 was allowed and predicting no change gives 1.03", "least_change_taken_as_resolved": "0.65 eV"}}, "failed": {"barrier for electrons": "an error in a change of 1.63 eV, against a bar of 0.50 and 1.60 for predicting no change"}}, "known_limit": "Against 12 measured cases on GaN and SiC, ten of this method's conduction edges were within about 0.8 eV, as often high as low. MgO's was about 3 eV too low, and that of an oxide of Al and Ti 1.5 eV too high. So a change in the barrier for electrons between insulators was no better than predicting none.", "caveats": ["By our own rule, a cell is partly crystallised if its cations' strongest Bragg peak is over half a perfect crystal's. Glassy ones have 0.15 to 0.4 of it, and some lie between.", "The hybrid's gaps of these glasses can miss those of real films by about 2 eV either way. Silica's is 9.9 eV against a measured 8.9 (Afanas'ev and Stesmans, 2000), and MgO's barriers on GaN are 2.3 eV for holes and 0.1 for electrons, against a measured 1.2 and 2.8 (Supardan and colleagues, 2019)."], "quench_ps": 13.8, "partly_crystallised": false, "density_g_cm3": 2.787, "optical_permittivity_zz": 2.672, "gap_ev": {"r2scan": 4.251, "hse06": 5.209, "dielectric_dependent_pbe0": 7.104, "dielectric_dependent_pbe0_with_vibrations": 6.877}, "cations": {"Al": {"anions_around": 4.45, "median_bond_angstrom": 1.818}, "Si": {"anions_around": 4.0, "median_bond_angstrom": 1.636}}, "largest_force_left_ev_angstrom": 0.024, "structure_from_learned_potential": {"lattice_angstrom": [[11.538, 0.0, 0.0], [0.0, 11.538, 0.0], [0.0, 0.0, 11.538]], "sites_fractional": [["Al", 0.4728, 0.2595, 0.0635], ["Si", 0.1206, 0.1674, 0.6113], ["Al", 0.6988, 0.5696, 0.5133], ["O", 0.015, 0.6596, 0.4237], ["O", 0.1735, 0.1589, 0.0484], ["O", 0.7016, 0.7204, 0.5391], ["Al", 0.1612, 0.6393, 0.4586], ["O", 0.1072, 0.8591, 0.5905], ["N", 0.1598, 0.7957, 0.0573], ["O", 0.8249, 0.0922, 0.2915], ["Al", 0.1465, 0.4579, 0.2687], ["Al", 0.3745, 0.9899, 0.1832], ["O", 0.9864, 0.2066, 0.6458], ["N", 0.4928, 0.819, 0.4359], ["Al", 0.5598, 0.7657, 0.5744], ["Al", 0.4908, 0.7797, 0.0385], ["Al", 0.4369, 0.7943, 0.7593], ["O", 0.3421, 0.8314, 0.2417], ["Si", 0.4638, 0.4132, 0.4775], ["O", 0.7723, 0.9482, 0.1286], ["Si", 0.5663, 0.9258, 0.375], ["Al", 0.7856, 0.9959, 0.4133], ["O", 0.857, 0.0806, 0.5162], ["Al", 0.8797, 0.7236, 0.483], ["O", 0.3848, 0.6713, 0.0685], ["O", 0.377, 0.1874, 0.3505], ["O", 0.2022, 0.5855, 0.9485], ["O", 0.5051, 0.2767, 0.517], ["Si", 0.34, 0.3082, 0.2781], ["O", 0.5074, 0.096, 0.6984], ["O", 0.7283, 0.0498, 0.7278], ["Al", 0.9888, 0.9722, 0.535], ["O", 0.9471, 0.5188, 0.811], ["O", 0.8628, 0.3337, 0.4285], ["O", 0.5996, 0.7901, 0.1412], ["Al", 0.3444, 0.5763, 0.6625], ["O", 0.9503, 0.9872, 0.6897], ["N", 0.7111, 0.47, 0.8643], ["O", 0.8181, 0.1484, 0.058], ["O", 0.5697, 0.9937, 0.8856], ["O", 0.2773, 0.9169, 0.432], ["Al", 0.8571, 0.5038, 0.9297], ["Al", 0.2605, 0.0798, 0.4079], ["O", 0.4868, 0.0068, 0.2924], ["O", 0.551, 0.7464, 0.8995], ["Si", 0.6033, 0.0015, 0.7506], ["Al", 0.956, 0.3564, 0.1595], ["Al", 0.1884, 0.1176, 0.8972], ["O", 0.9371, 0.6918, 0.6308], ["Al", 0.3436, 0.0746, 0.715], ["Al", 0.0456, 0.9004, 0.0333], ["Al", 0.907, 0.3145, 0.5704], ["O", 0.1878, 0.5941, 0.1965], ["O", 0.174, 0.2941, 0.5834], ["O", 0.9853, 0.4522, 0.5662], ["O", 0.9612, 0.5977, 0.0442], ["O", 0.3565, 0.2543, 0.7181], ["O", 0.5672, 0.8761, 0.6916], ["Al", 0.237, 0.9488, 0.5785], ["O", 0.6338, 0.2318, 0.3277], ["O", 0.8186, 0.586, 0.422], ["Al", 0.363, 0.5894, 0.9314], ["Al", 0.9142, 0.5468, 0.6717], ["O", 0.0063, 0.22, 0.203], ["O", 0.3377, 0.4785, 0.7979], ["O", 0.3346, 0.9099, 0.7], ["Al", 0.7817, 0.2505, 0.3269], ["Al", 0.1087, 0.565, 0.0647], ["O", 0.3329, 0.0816, 0.5532], ["Al", 0.2654, 0.7259, 0.1522], ["Al", 0.7642, 0.2881, 0.0659], ["N", 0.3548, 0.3282, 0.1346], ["O", 0.2177, 0.2957, 0.8961], ["O", 0.889, 0.8771, 0.4535], ["O", 0.1016, 0.7964, 0.8015], ["Si", 0.355, 0.8102, 0.3835], ["O", 0.8042, 0.3338, 0.2046], ["Si", 0.7204, 0.8344, 0.1876], ["O", 0.6173, 0.3054, 0.0277], ["Al", 0.1069, 0.1139, 0.1787], ["Al", 0.634, 0.6145, 0.9045], ["N", 0.172, 0.0853, 0.7282], ["Si", 0.8724, 0.7092, 0.0498], ["Si", 0.8574, 0.0577, 0.1537], ["O", 0.4507, 0.1123, 0.0898], ["O", 0.4388, 0.3098, 0.9171], ["Al", 0.4495, 0.0275, 0.9638], ["O", 0.9229, 0.8229, 0.9927], ["Al", 0.086, 0.7239, 0.6668], ["Al", 0.5275, 0.1595, 0.3978], ["O", 0.4152, 0.4063, 0.3472], ["Al", 0.2164, 0.3067, 0.056], ["N", 0.1849, 0.6026, 0.6204], ["Al", 0.7197, 0.3928, 0.7259], ["O", 0.5078, 0.5281, 0.9401], ["O", 0.9951, 0.0038, 0.1437], ["O", 0.7703, 0.6469, 0.9733], ["O", 0.6246, 0.0303, 0.4544], ["Al", 0.192, 0.7408, 0.9128], ["O", 0.3374, 0.0763, 0.8762], ["O", 0.9922, 0.4613, 0.2699], ["Al", 0.4988, 0.2428, 0.6646], ["O", 0.1088, 0.4103, 0.0972], ["O", 0.794, 0.2728, 0.6686], ["O", 0.5769, 0.3422, 0.7446], ["O", 0.2354, 0.0521, 0.2462], ["Al", 0.0733, 0.9526, 0.7712], ["O", 0.3554, 0.4536, 0.5625], ["O", 0.1613, 0.4919, 0.4175], ["O", 0.8199, 0.7348, 0.1797], ["Al", 0.574, 0.3925, 0.9002], ["O", 0.7698, 0.5018, 0.632], ["O", 0.6958, 0.8816, 0.3237], ["Al", 0.9448, 0.5001, 0.4092], ["O", 0.4078, 0.9088, 0.0487], ["O", 0.2021, 0.3172, 0.2941], ["O", 0.2894, 0.6922, 0.4067], ["N", 0.1175, 0.0698, 0.4964], ["Al", 0.8505, 0.1116, 0.6675], ["O", 0.0847, 0.9977, 0.9179], ["Si", 0.3324, 0.3388, 0.8267], ["Al", 0.1821, 0.4404, 0.5591], ["O", 0.8807, 0.3782, 0.0158], ["O", 0.3316, 0.7234, 0.8502], ["N", 0.4628, 0.6753, 0.6577], ["O", 0.5734, 0.4952, 0.4877]]}, "structure_after_r2scan": {"lattice_angstrom": [[11.42, 0.224, -0.186], [0.224, 11.312, 0.189], [-0.186, 0.189, 11.817]], "sites_fractional": [["Al", 0.475, 0.259, 0.0649], ["Si", 0.1172, 0.1697, 0.609], ["Al", 0.7006, 0.5743, 0.5098], ["O", 0.0088, 0.6709, 0.4219], ["O", 0.1736, 0.1534, 0.0458], ["O", 0.7038, 0.7253, 0.5437], ["Al", 0.1563, 0.6463, 0.4615], ["O", 0.1131, 0.8543, 0.5775], ["N", 0.1546, 0.7894, 0.0508], ["O", 0.8316, 0.088, 0.2879], ["Al", 0.1477, 0.4597, 0.2766], ["Al", 0.375, 0.9873, 0.1783], ["O", 0.9803, 0.2085, 0.6393], ["N", 0.4944, 0.8087, 0.4365], ["Al", 0.5588, 0.7662, 0.5827], ["Al", 0.4893, 0.7729, 0.04], ["Al", 0.437, 0.7894, 0.7655], ["O", 0.3353, 0.8242, 0.2422], ["Si", 0.4694, 0.4173, 0.4764], ["O", 0.7657, 0.9471, 0.1332], ["Si", 0.5675, 0.9119, 0.3688], ["Al", 0.7821, 0.9997, 0.4089], ["O", 0.845, 0.0941, 0.5064], ["Al", 0.8743, 0.7292, 0.4854], ["O", 0.3849, 0.6651, 0.0683], ["O", 0.3939, 0.1802, 0.3534], ["O", 0.203, 0.5791, 0.9515], ["O", 0.5122, 0.2769, 0.5239], ["Si", 0.3494, 0.3068, 0.2804], ["O", 0.5043, 0.0946, 0.7007], ["O", 0.7293, 0.0475, 0.7262], ["Al", 0.9922, 0.974, 0.5301], ["O", 0.9471, 0.5215, 0.815], ["O", 0.8772, 0.3475, 0.4267], ["O", 0.6015, 0.7801, 0.1403], ["Al", 0.3479, 0.5715, 0.6592], ["O", 0.9504, 0.986, 0.6776], ["N", 0.7097, 0.4696, 0.8593], ["O", 0.8193, 0.1486, 0.0592], ["O", 0.5755, 0.9931, 0.8872], ["O", 0.2837, 0.9204, 0.4312], ["Al", 0.8566, 0.5053, 0.928], ["Al", 0.2639, 0.0855, 0.4082], ["O", 0.4941, 0.9846, 0.273], ["O", 0.5426, 0.7496, 0.9006], ["Si", 0.6059, 0.998, 0.7545], ["Al", 0.96, 0.3606, 0.1615], ["Al", 0.1864, 0.1193, 0.8953], ["O", 0.9371, 0.6963, 0.6302], ["Al", 0.3397, 0.0739, 0.7163], ["Al", 0.0382, 0.9011, 0.0266], ["Al", 0.8981, 0.326, 0.5718], ["O", 0.1918, 0.5908, 0.1982], ["O", 0.172, 0.2971, 0.5873], ["O", 0.986, 0.4571, 0.58], ["O", 0.9627, 0.5991, 0.037], ["O", 0.3516, 0.254, 0.7233], ["O", 0.5707, 0.8724, 0.6981], ["Al", 0.2402, 0.9477, 0.5736], ["O", 0.6521, 0.2345, 0.3487], ["O", 0.8177, 0.5923, 0.4219], ["Al", 0.361, 0.5858, 0.9322], ["Al", 0.9116, 0.5523, 0.6783], ["O", 0.0167, 0.2214, 0.2082], ["O", 0.3344, 0.4788, 0.796], ["O", 0.3354, 0.9082, 0.6988], ["Al", 0.7992, 0.2517, 0.3341], ["Al", 0.1115, 0.5654, 0.0664], ["O", 0.3282, 0.0854, 0.5568], ["Al", 0.2664, 0.7221, 0.1499], ["Al", 0.7666, 0.2918, 0.0722], ["N", 0.3555, 0.324, 0.1386], ["O", 0.2155, 0.2959, 0.8977], ["O", 0.8882, 0.884, 0.4557], ["O", 0.0985, 0.8008, 0.7958], ["Si", 0.3541, 0.8063, 0.382], ["O", 0.8091, 0.3323, 0.2079], ["Si", 0.7204, 0.8273, 0.1892], ["O", 0.618, 0.3077, 0.0318], ["Al", 0.1085, 0.1083, 0.174], ["Al", 0.6296, 0.6142, 0.8978], ["N", 0.1676, 0.0885, 0.73], ["Si", 0.8685, 0.7108, 0.043], ["Si", 0.8552, 0.0519, 0.1546], ["O", 0.4539, 0.109, 0.0845], ["O", 0.4378, 0.3082, 0.9199], ["Al", 0.4538, 0.0242, 0.9636], ["O", 0.9121, 0.8297, 0.9869], ["Al", 0.0867, 0.728, 0.6649], ["Al", 0.5433, 0.1675, 0.4144], ["O", 0.4247, 0.4053, 0.3467], ["Al", 0.2167, 0.3031, 0.056], ["N", 0.1835, 0.6021, 0.6197], ["Al", 0.7125, 0.3952, 0.7243], ["O", 0.5079, 0.527, 0.9381], ["O", 0.9957, 0.9991, 0.1411], ["O", 0.7658, 0.6481, 0.9682], ["O", 0.6214, 0.0198, 0.4466], ["Al", 0.1876, 0.7385, 0.9104], ["O", 0.3363, 0.0711, 0.8748], ["O", 0.9917, 0.471, 0.2635], ["Al", 0.4921, 0.2457, 0.668], ["O", 0.1098, 0.4082, 0.0999], ["O", 0.784, 0.2751, 0.6602], ["O", 0.5723, 0.341, 0.7486], ["O", 0.2411, 0.0557, 0.2471], ["Al", 0.0699, 0.9611, 0.7716], ["O", 0.368, 0.4554, 0.5616], ["O", 0.1402, 0.4937, 0.4242], ["O", 0.8255, 0.7285, 0.1728], ["Al", 0.5741, 0.3893, 0.8989], ["O", 0.7712, 0.5024, 0.6316], ["O", 0.7005, 0.8675, 0.3233], ["Al", 0.9497, 0.509, 0.4011], ["O", 0.4045, 0.9059, 0.0482], ["O", 0.2136, 0.3201, 0.3085], ["O", 0.2868, 0.6898, 0.4125], ["N", 0.1167, 0.0737, 0.4962], ["Al", 0.843, 0.1132, 0.656], ["O", 0.0774, 0.0024, 0.9145], ["Si", 0.3286, 0.3379, 0.8284], ["Al", 0.1498, 0.4459, 0.5698], ["O", 0.8799, 0.3816, 0.0219], ["O", 0.3261, 0.7217, 0.8502], ["N", 0.467, 0.6713, 0.6666], ["O", 0.5796, 0.4981, 0.4812]]}, "run_times": ["r²SCAN and HSE06 on the channel's crystal in our DFT code (4 atoms): 11 s on 16 vCPUs (Intel Xeon).", "melt and quench of the insulator on the channel with PET-MAD, 10 runs (303 atoms): 729 to 2,901 s each on 16 vCPUs (AMD EPYC, Intel Xeon).", "r²SCAN relaxation of the stack in our DFT code, 10 runs (393 atoms): 311 to 972 s each on 16 vCPUs (AMD EPYC, Intel Xeon).", "melt, quench and vibrations of the glass with PET-MAD, on its energy's gradient, 6 runs (126 atoms): 3,563 to 4,155 s each on 4 vCPUs (AMD EPYC).", "r²SCAN relaxation of the glass in our DFT code, 6 runs (126 atoms): 113 to 587 s each on 16 vCPUs (AMD EPYC, Intel Xeon).", "levels of the glass in our DFT code, once with HSE06 and twice with dielectric-dependent PBE0, 6 runs (126 atoms): 143 to 424 s each on 16 vCPUs (AMD EPYC, Intel Xeon)."]}